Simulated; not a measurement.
{"material": "amorphous Fe₇₇P₂₃", "nominal_atomic_percent": {"Fe": 77.0, "P": 23.0}, "how_its_cells_were_made": "The learned potential PET-OMat-S 1.0 cooled 4 melts of about 100 atoms (starting temperature 1400 to 1600 K) at 15 to 18 K/ps, with its pressure corrected to DFT's, to 45% of their starting temperature, and then to 300 K in a few ps. VASP, in r²SCAN at one k-point, with collinear spin from a ferromagnetic start, then relaxed each glass's atoms and volume at 0 K. So fast a quench leaves more disorder than a real glass has, and the composition may really crystallise or unmix.", "cell": "Number 2 of 4. One cell's values scatter about the glass's.", "atoms_in_the_cell": {"Fe": 79, "P": 24}, "structure": {"method": "A learned potential's quench, relaxed in r²SCAN by VASP.", "cubic_cell_side_angstrom": 10.642, "positions_angstrom": {"Fe": [[9.88, 7.61, 8.19], [1.93, 3.82, 6.93], [8.44, 2.69, 4.51], [4.31, 0.86, 2.33], [7.41, 9.36, 0.36], [0.05, 1.65, 3.65], [8.68, 4.94, 9.24], [5.01, 9.59, 6.18], [7.86, 7.07, 10.23], [5.41, 2.01, 8.9], [10.52, 3.07, 5.79], [2.5, 6.39, 2.73], [2.09, 10.61, 3.31], [3.84, 2.44, 0.13], [9.51, 5.14, 3.75], [9.38, 6.5, 6.09], [2.89, 5.22, 4.88], [5.52, 5.39, 6.48], [9.37, 0.04, 7.86], [2.21, 4.79, 9.42], [2.18, 2.2, 2.24], [7.81, 8.84, 6.72], [6.25, 2.96, 6.47], [1.96, 9.14, 10.34], [4.72, 9.3, 3.79], [1.05, 9.43, 7.85], [2.06, 1.94, 5.04], [7.07, 0.21, 9.09], [6.22, 3.81, 10.43], [6.46, 1.28, 3.64], [0.52, 0.46, 1.39], [2.49, 9.87, 5.94], [1.32, 1.34, 7.37], [10.09, 9.11, 10.16], [4.37, 4.1, 8.48], [6.41, 5.81, 1.06], [1.22, 2.28, 10.32], [2.87, 0.42, 8.99], [0.05, 6.62, 10.43], [4.06, 4.92, 0.63], [7.84, 2.44, 8.83], [1.65, 4.43, 1.12], [2.69, 6.91, 0.14], [6.19, 7.32, 4.96], [3.95, 1.63, 6.78], [7.45, 6.59, 7.58], [4.73, 10.47, 10.42], [4.19, 2.79, 4.24], [6.52, 1.42, 0.8], [1.39, 7.38, 6.41], [0.99, 4.08, 3.58], [7.43, 5.17, 5.03], [5.09, 8.01, 0.05], [10.16, 8.87, 5.93], [3.46, 8.58, 8.26], [3.39, 8.96, 1.77], [6.02, 8.7, 8.66], [3.69, 7.47, 5.35], [9.2, 0.99, 10.49], [8.65, 1.34, 2.33], [7.56, 3.8, 2.46], [0.21, 5.32, 7.86], [3.19, 6.04, 7.5], [9.0, 5.13, 1.03], [0.85, 8.36, 1.81], [8.48, 7.93, 4.31], [0.42, 7.08, 4.11], [5.23, 3.21, 2.0], [7.64, 9.85, 2.87], [9.05, 7.6, 1.86], [5.14, 5.45, 3.5], [10.29, 9.67, 3.54], [10.3, 3.05, 1.68], [5.54, 6.18, 9.25], [6.26, 7.86, 2.47], [10.24, 2.74, 8.38], [6.76, 0.61, 6.71], [8.6, 4.24, 6.85], [8.77, 0.25, 5.05]], "P": [[2.24, 8.43, 3.87], [8.27, 2.95, 0.43], [6.24, 3.48, 4.24], [0.66, 5.26, 5.56], [0.03, 4.24, 10.1], [4.41, 6.84, 1.81], [4.87, 10.58, 8.12], [6.66, 4.4, 8.23], [9.36, 9.84, 1.48], [4.01, 3.82, 6.17], [0.45, 0.31, 5.53], [7.56, 6.13, 3.02], [2.71, 0.43, 0.8], [5.7, 9.92, 1.71], [0.28, 6.08, 2.07], [6.83, 9.66, 4.88], [8.61, 1.94, 6.73], [1.55, 7.24, 8.76], [4.0, 0.62, 4.68], [0.46, 0.4, 9.37], [5.17, 7.43, 7.11], [3.22, 4.18, 2.81], [8.22, 8.91, 8.9], [2.75, 2.61, 8.66]]}}, "density": {"method": "The volume that VASP's r²SCAN gave after the learned potential's quench.", "known_error": "Against 31 measured amorphous metals it was 3% high on average, and its root-mean-square error in a change was 9%.", "g_per_cm3": 7.1}}